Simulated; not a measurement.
{"formula": "GdTa3O9", "space_group": "P2_1/m", "property": "electronic permittivity and Born charges", "method": {"name": "HSE06 perturbation theory, with the ions held, on the structure from r²SCAN, in its magnetic order", "program": "dft", "known_error": "In our tests of HSE06 on 15 magnetic insulators, beside four in which it gave no value or didn't finish, the electronic permittivity was typically 6% from the measured one, and no crystal's mean error was much over 10%, except in two compounds of Eu, whose values were 20 and 51% too high."}, "notes": ["The indices and the reflectance, at normal incidence, hold well below the gap and above the vibrations, and the polarisability is by Clausius and Mossotti's relation. A single permittivity is a mean over directions, and the single index and the reflectance follow from the mean electronic permittivity. The principal indices are listed lowest first, and the birefringence is their spread.", "Tensors have x along a and y in the plane of a and b, and a Born tensor is that of the atom at its site's listed position, with a row for each direction of the field. An element's sites are numbered in the structure's order.", "The values leave out spin–orbit coupling.", "The remaining notes are on the crystal's structure and ground state.", "In a wide-gap oxide of Ti, V, Nb, Ta, Mo or W, the gap in r²SCAN is typically 0 to 15% below the measured edge of absorption, by our tests.", "r²SCAN can choose the wrong magnetic order, or give one to a crystal that really has none."], "caution": "Some of these results are doubtful; see the notes after them.", "structure": {"cell": {"a": 5.313, "b": 7.485, "c": 8.223, "beta": 92.44}, "sites": [["Gd", "2e", 0.0338, 0.25, 0.4349], ["Ta", "2a", 0, 0, 0], ["Ta", "4f", 0.473, 0.0074, 0.6983], ["O", "2e", 0.0947, 0.25, 0.9807], ["O", "2e", 0.3421, 0.25, 0.657], ["O", "2e", 0.4295, 0.25, 0.3122], ["O", "4f", 0.1506, 0.5612, 0.7855], ["O", "4f", 0.2616, 0.5408, 0.467], ["O", "4f", 0.3226, 0.5536, 0.1204]], "relaxed_in": "r²SCAN", "starting_structure": "a calculated one from the Materials Project"}, "values": {"electronic_permittivity": 4.55, "refractive_index": 2.13, "principal_refractive_indices": [2.081, 2.134, 2.184], "birefringence": 0.102, "reflectance_below_the_gap": 0.131, "electronic_polarisability_Å3_per_formula_unit": 21.1, "electronic_permittivity_tensor": [[4.5, 0, 0.09], [0, 4.77, 0], [0.09, 0, 4.38]], "born_charges_e": [{"site": "Gd", "mean": 4.12, "tensor": [[4.88, 0, 0.48], [0, 3.99, 0], [0.26, 0, 3.5]]}, {"site": "Ta1", "mean": 8.08, "tensor": [[7.38, -1.34, -0.83], [1.44, 9.03, -0.16], [1.52, 0, 7.83]]}, {"site": "Ta2", "mean": 6.62, "tensor": [[6.37, 0.21, 0.44], [-1.0, 7.05, -0.37], [-0.45, -0.1, 6.45]]}, {"site": "O1", "mean": -3.21, "tensor": [[-1.43, 0, 0.2], [0, -6.81, 0], [-0.13, 0, -1.4]]}, {"site": "O2", "mean": -2.85, "tensor": [[-1.8, 0, -0.52], [0, -5.05, 0], [-0.49, 0, -1.71]]}, {"site": "O3", "mean": -2.81, "tensor": [[-2.02, 0, 0.28], [0, -5.09, 0], [0.45, 0, -1.33]]}, {"site": "O4", "mean": -2.87, "tensor": [[-3.59, 0.28, 1.61], [0.44, -1.72, 0.35], [1.43, 0.35, -3.32]]}, {"site": "O5", "mean": -2.67, "tensor": [[-2.81, 0.27, 0.36], [0.25, -2.1, -0.31], [0.67, -0.24, -3.08]]}, {"site": "O6", "mean": -2.75, "tensor": [[-3.49, -0.11, -2.23], [0.01, -1.26, 0.11], [-2.46, 0.07, -3.5]]}]}, "ground_state": {"method": "r²SCAN", "program": "dft", "energy_above_hull_meV_per_atom": 0, "magnetic_order": "antiferromagnetic", "kind_of_order_is_decided_in_this_method": false}, "notes_on_the_results": {"notes": ["The field's k-mesh was a little too coarse. So HSE06's response is corrected by half of the change that PBEsol shows from that mesh to a converged one, since HSE06's electronic permittivity changed by about that share in our tests. Uncorrected, the mean electronic permittivity is 4.52.", "The structure's stability wasn't tested in HSE06. In r²SCAN a vibration at Γ is imaginary, at 45i cm⁻¹.", "The remaining notes are on the crystal's structure and ground state.", "Learned potentials relaxed some other structures of this formula and put them higher, and DFT didn't calculate them, so one may still be lower.", "The magnetic order is undecided, since the lowest states are too close to rank with confidence."]}, "run_times": {"this_property": ["HSE06 single point (26 atoms, 12 k-points, spin-polarised): 1.8 min on 16 vCPUs (AMD EPYC).", "HSE06 DFPT permittivity and Born charges with their ground state (26 atoms, 12 k-points, spin-polarised): 15 min on 32 vCPUs (AMD EPYC).", "PBEsol single point (26 atoms, 36 k-points, spin-polarised): 34 s on 4 vCPUs (AMD EPYC).", "PBEsol single point (26 atoms, 126 k-points, spin-polarised): 33 s on 16 vCPUs (AMD EPYC).", "PBEsol single point with band energies, 3 runs (26 atoms, 126 k-points, spin-polarised): from 60 s (bands at 15 k-points) to 67 s (bands at 26 k-points) on 16 vCPUs (AMD EPYC), summing to 3.2 min.", "PBEsol DFPT permittivity and Born charges with their ground state, 2 runs (26 atoms, spin-polarised): 58 s (12 k-points) and 3.2 min (36 k-points, 144-point k-mesh for the field's response in a reduced basis) on 16 vCPUs (AMD EPYC).", "Together these used 10 vCPU-hours."]}}